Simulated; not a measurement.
{"series": "Core levels after adsorption of Hhfac on the bare (100) faces of cubic nitrides and carbides", "what_changes": "the compound", "about": "These values are gathered from the members' own records, and the series may have further members that aren't given here. A pair of members is compared in the methods that have both. The methods disagree on it if two put it in opposite orders, each by more than any stated margin, and it's otherwise too close to tell if one is within that margin. Signs are counted likewise. A percentage is null where the mean size is within the margin. Agreement between methods doesn't show that they're right.", "quantities": [{"quantity": "O 1s binding energy from the Fermi level, in eV", "methods_and_checks": ["Plane-wave PAW DFT in VASP 6.6.1, as the difference of total energies with and without a core hole, corrected on a surface for the hole's periodic images. Each functional takes the same structure, which r²SCAN+rVV10 in our DFT code relaxed, mostly from a learned potential's proposal. Each element's binding energies are tied to one measured line, so the functionals' agreement on their size shows little, and it's their changes between members that test them. The runs have a frozen core, and on our test molecules r²SCAN's 2p shifts of Al, Si, P and S were on average 6 to 7% larger than all-electron PySCF's, by up to 0.6 eV, and some metals' were off by as large a share or more. A small shift whose initial- and final-state parts nearly cancel can be off by a larger one. A member with unlike atoms of an element gives the sort that its note names. Unless the quantity names an element, that atom can be of another element from one member to the next, as the one that binds comes first. Outside metals each face has its own zero, its vacuum level, so a change of binding energy between faces includes that of their potentials, and spectra wouldn't show it as it stands. Members can differ in their site and coverage, and their own records have the known errors."], "members": [{"member": "bare TiN(100)", "note": "1s of O in Hhfac, bonded to C, and to Ti of the surface; its sort is unchecked against measurements", "r²SCAN": 531.57, "RPBE": 531.42, "PBEsol": 531.55}, {"member": "bare cubic TaN(100), distorted", "note": "1s of O in Hhfac, bonded to C, and to Ta of the surface; its own record has a doubt; its sort is unchecked against measurements. Here the slab is probably too thin or too distorted, so Ta's lines may be off by 0.8 eV, which can be most of a shift, and others are less sure.", "r²SCAN": 532.01, "RPBE": 531.9, "PBEsol": 532.02}], "agreement": {"margin": 0.1, "all methods": {"on_each_member's_sign": {"agree": 2, "disagree": 0}, "on_each_pair's_order": {"agree": 1, "disagree": 0}}, "RPBE against r²SCAN": {"on_each_member's_sign": {"agree": 2, "disagree": 0}, "on_each_pair's_order": {"agree": 1, "disagree": 0}, "mean_difference": -0.13, "mean_absolute_difference_as_percent_of_the_mean_size": 0.0, "mean_absolute_difference_in_changes_between_members_as_percent_of_their_mean_size": 9.1}, "PBEsol against r²SCAN": {"on_each_member's_sign": {"agree": 2, "disagree": 0}, "on_each_pair's_order": {"agree": 1, "disagree": 0}, "mean_difference": -0.005, "mean_absolute_difference_as_percent_of_the_mean_size": 0.0, "mean_absolute_difference_in_changes_between_members_as_percent_of_their_mean_size": 6.8}}}, {"quantity": "shift from free Hhfac's O bonded to C, in eV", "methods_and_checks": ["Plane-wave PAW DFT in VASP 6.6.1, as the difference of total energies with and without a core hole, corrected on a surface for the hole's periodic images. Each functional takes the same structure, which r²SCAN+rVV10 in our DFT code relaxed, mostly from a learned potential's proposal. Each element's binding energies are tied to one measured line, so the functionals' agreement on their size shows little, and it's their changes between members that test them. The runs have a frozen core, and on our test molecules r²SCAN's 2p shifts of Al, Si, P and S were on average 6 to 7% larger than all-electron PySCF's, by up to 0.6 eV, and some metals' were off by as large a share or more. A small shift whose initial- and final-state parts nearly cancel can be off by a larger one. A member with unlike atoms of an element gives the sort that its note names. Unless the quantity names an element, that atom can be of another element from one member to the next, as the one that binds comes first. Outside metals each face has its own zero, its vacuum level, so a change of binding energy between faces includes that of their potentials, and spectra wouldn't show it as it stands. Members can differ in their site and coverage, and their own records have the known errors."], "members": [{"member": "bare TiN(100)", "note": "1s of O in Hhfac, bonded to C, and to Ti of the surface; counted from free Hhfac's O bonded to C; its sort is unchecked against measurements", "RPBE": -4.65, "PBEsol": -4.49}, {"member": "bare cubic TaN(100), distorted", "note": "1s of O in Hhfac, bonded to C, and to Ta of the surface; counted from free Hhfac's O bonded to C; its own record has a doubt; its sort is unchecked against measurements. Here the slab is probably too thin or too distorted, so Ta's lines may be off by 0.8 eV, which can be most of a shift, and others are less sure.", "PBEsol": -3.43}]}, {"quantity": "C 1s binding energy from the Fermi level, in eV", "methods_and_checks": ["Plane-wave PAW DFT in VASP 6.6.1, as the difference of total energies with and without a core hole, corrected on a surface for the hole's periodic images. Each functional takes the same structure, which r²SCAN+rVV10 in our DFT code relaxed, mostly from a learned potential's proposal. Each element's binding energies are tied to one measured line, so the functionals' agreement on their size shows little, and it's their changes between members that test them. The runs have a frozen core, and on our test molecules r²SCAN's 2p shifts of Al, Si, P and S were on average 6 to 7% larger than all-electron PySCF's, by up to 0.6 eV, and some metals' were off by as large a share or more. A small shift whose initial- and final-state parts nearly cancel can be off by a larger one. A member with unlike atoms of an element gives the sort that its note names. Unless the quantity names an element, that atom can be of another element from one member to the next, as the one that binds comes first. Outside metals each face has its own zero, its vacuum level, so a change of binding energy between faces includes that of their potentials, and spectra wouldn't show it as it stands. Members can differ in their site and coverage, and their own records have the known errors."], "members": [{"member": "bare TiN(100)", "note": "1s of C in Hhfac, bonded to 2 C and O, and to Ti of the surface; its sort is unchecked against measurements", "r²SCAN": 286.0, "RPBE": 285.87, "PBEsol": 285.99}, {"member": "bare cubic TaN(100), distorted", "note": "1s of C in Hhfac, bonded to 2 C and O, and to Ta of the surface; its own record has a doubt; its sort is unchecked against measurements. Here the slab is probably too thin or too distorted, so Ta's lines may be off by 0.8 eV, which can be most of a shift, and others are less sure.", "r²SCAN": 286.4, "RPBE": 286.29, "PBEsol": 286.39}], "agreement": {"margin": 0.1, "all methods": {"on_each_member's_sign": {"agree": 2, "disagree": 0}, "on_each_pair's_order": {"agree": 1, "disagree": 0}}, "RPBE against r²SCAN": {"on_each_member's_sign": {"agree": 2, "disagree": 0}, "on_each_pair's_order": {"agree": 1, "disagree": 0}, "mean_difference": -0.12, "mean_absolute_difference_as_percent_of_the_mean_size": 0.0, "mean_absolute_difference_in_changes_between_members_as_percent_of_their_mean_size": 5.0}, "PBEsol against r²SCAN": {"on_each_member's_sign": {"agree": 2, "disagree": 0}, "on_each_pair's_order": {"agree": 1, "disagree": 0}, "mean_difference": -0.01, "mean_absolute_difference_as_percent_of_the_mean_size": 0.0, "mean_absolute_difference_in_changes_between_members_as_percent_of_their_mean_size": 0.0}}}, {"quantity": "shift from free Hhfac's C bonded to O and 2 C, in eV", "methods_and_checks": ["Plane-wave PAW DFT in VASP 6.6.1, as the difference of total energies with and without a core hole, corrected on a surface for the hole's periodic images. Each functional takes the same structure, which r²SCAN+rVV10 in our DFT code relaxed, mostly from a learned potential's proposal. Each element's binding energies are tied to one measured line, so the functionals' agreement on their size shows little, and it's their changes between members that test them. The runs have a frozen core, and on our test molecules r²SCAN's 2p shifts of Al, Si, P and S were on average 6 to 7% larger than all-electron PySCF's, by up to 0.6 eV, and some metals' were off by as large a share or more. A small shift whose initial- and final-state parts nearly cancel can be off by a larger one. A member with unlike atoms of an element gives the sort that its note names. Unless the quantity names an element, that atom can be of another element from one member to the next, as the one that binds comes first. Outside metals each face has its own zero, its vacuum level, so a change of binding energy between faces includes that of their potentials, and spectra wouldn't show it as it stands. Members can differ in their site and coverage, and their own records have the known errors."], "members": [{"member": "bare TiN(100)", "note": "1s of C in Hhfac, bonded to 2 C and O, and to Ti of the surface; counted from free Hhfac's C bonded to O and 2 C (the one at 294.33 eV in r²SCAN, 1.31, 1.36 and 1.52 Å from its heavy neighbours); its sort is unchecked against measurements", "r²SCAN": -5.62, "RPBE": -5.51, "PBEsol": -5.37}, {"member": "bare cubic TaN(100), distorted", "note": "1s of C in Hhfac, bonded to 2 C and O, and to Ta of the surface; counted from free Hhfac's C bonded to O and 2 C (the one at 294.33 eV in r²SCAN, 1.31, 1.36 and 1.52 Å from its heavy neighbours); its own record has a doubt; its sort is unchecked against measurements. Here the slab is probably too thin or too distorted, so Ta's lines may be off by 0.8 eV, which can be most of a shift, and others are less sure.", "r²SCAN": -4.65, "RPBE": -4.53, "PBEsol": -4.38}], "agreement": {"margin": 0.1, "all methods": {"on_each_member's_sign": {"agree": 2, "disagree": 0}, "on_each_pair's_order": {"agree": 1, "disagree": 0}}, "RPBE against r²SCAN": {"on_each_member's_sign": {"agree": 2, "disagree": 0}, "on_each_pair's_order": {"agree": 1, "disagree": 0}, "mean_difference": 0.115, "mean_absolute_difference_as_percent_of_the_mean_size": 2.2, "mean_absolute_difference_in_changes_between_members_as_percent_of_their_mean_size": 1.0}, "PBEsol against r²SCAN": {"on_each_member's_sign": {"agree": 2, "disagree": 0}, "on_each_pair's_order": {"agree": 1, "disagree": 0}, "mean_difference": 0.26, "mean_absolute_difference_as_percent_of_the_mean_size": 5.1, "mean_absolute_difference_in_changes_between_members_as_percent_of_their_mean_size": 2.1}}}, {"quantity": "F 1s binding energy from the Fermi level, in eV", "methods_and_checks": ["Plane-wave PAW DFT in VASP 6.6.1, as the difference of total energies with and without a core hole, corrected on a surface for the hole's periodic images. Each functional takes the same structure, which r²SCAN+rVV10 in our DFT code relaxed, mostly from a learned potential's proposal. Each element's binding energies are tied to one measured line, so the functionals' agreement on their size shows little, and it's their changes between members that test them. The runs have a frozen core, and on our test molecules r²SCAN's 2p shifts of Al, Si, P and S were on average 6 to 7% larger than all-electron PySCF's, by up to 0.6 eV, and some metals' were off by as large a share or more. A small shift whose initial- and final-state parts nearly cancel can be off by a larger one. A member with unlike atoms of an element gives the sort that its note names. Unless the quantity names an element, that atom can be of another element from one member to the next, as the one that binds comes first. Outside metals each face has its own zero, its vacuum level, so a change of binding energy between faces includes that of their potentials, and spectra wouldn't show it as it stands. Members can differ in their site and coverage, and their own records have the known errors."], "members": [{"member": "bare TiN(100)", "note": "1s of F in Hhfac, bonded to C; its sort is unchecked against measurements", "r²SCAN": 688.14, "RPBE": 687.95, "PBEsol": 687.92}, {"member": "bare cubic TaN(100), distorted", "note": "1s of F in Hhfac, bonded to C; its own record has a doubt; its sort is unchecked against measurements. Here the slab is probably too thin or too distorted, so Ta's lines may be off by 0.8 eV, which can be most of a shift, and others are less sure.", "r²SCAN": 688.43, "RPBE": 688.25, "PBEsol": 688.21}], "agreement": {"margin": 0.1, "all methods": {"on_each_member's_sign": {"agree": 2, "disagree": 0}, "on_each_pair's_order": {"agree": 1, "disagree": 0}}, "RPBE against r²SCAN": {"on_each_member's_sign": {"agree": 2, "disagree": 0}, "on_each_pair's_order": {"agree": 1, "disagree": 0}, "mean_difference": -0.185, "mean_absolute_difference_as_percent_of_the_mean_size": 0.0, "mean_absolute_difference_in_changes_between_members_as_percent_of_their_mean_size": 3.4}, "PBEsol against r²SCAN": {"on_each_member's_sign": {"agree": 2, "disagree": 0}, "on_each_pair's_order": {"agree": 1, "disagree": 0}, "mean_difference": -0.22, "mean_absolute_difference_as_percent_of_the_mean_size": 0.0, "mean_absolute_difference_in_changes_between_members_as_percent_of_their_mean_size": 0.0}}}, {"quantity": "shift from free Hhfac's F bonded to C, in eV", "methods_and_checks": ["Plane-wave PAW DFT in VASP 6.6.1, as the difference of total energies with and without a core hole, corrected on a surface for the hole's periodic images. Each functional takes the same structure, which r²SCAN+rVV10 in our DFT code relaxed, mostly from a learned potential's proposal. Each element's binding energies are tied to one measured line, so the functionals' agreement on their size shows little, and it's their changes between members that test them. The runs have a frozen core, and on our test molecules r²SCAN's 2p shifts of Al, Si, P and S were on average 6 to 7% larger than all-electron PySCF's, by up to 0.6 eV, and some metals' were off by as large a share or more. A small shift whose initial- and final-state parts nearly cancel can be off by a larger one. A member with unlike atoms of an element gives the sort that its note names. Unless the quantity names an element, that atom can be of another element from one member to the next, as the one that binds comes first. Outside metals each face has its own zero, its vacuum level, so a change of binding energy between faces includes that of their potentials, and spectra wouldn't show it as it stands. Members can differ in their site and coverage, and their own records have the known errors."], "members": [{"member": "bare TiN(100)", "note": "1s of F in Hhfac, bonded to C; counted from free Hhfac's F bonded to C (the mean of 6 such atoms, at 694.49 eV in r²SCAN, which lie from 694.41 to 694.63); its sort is unchecked against measurements", "r²SCAN": -3.64, "RPBE": -3.68}, {"member": "bare cubic TaN(100), distorted", "note": "1s of F in Hhfac, bonded to C; counted from free Hhfac's F bonded to C (the mean of 6 such atoms, at 694.49 eV in r²SCAN, which lie from 694.41 to 694.63); its own record has a doubt; its sort is unchecked against measurements. Here the slab is probably too thin or too distorted, so Ta's lines may be off by 0.8 eV, which can be most of a shift, and others are less sure.", "r²SCAN": -2.78, "RPBE": -2.82, "PBEsol": -2.75}]}, {"quantity": "shift from free Hhfac's O bonded to H and C, in eV", "methods_and_checks": ["Plane-wave PAW DFT in VASP 6.6.1, as the difference of total energies with and without a core hole, corrected on a surface for the hole's periodic images. Each functional takes the same structure, which r²SCAN+rVV10 in our DFT code relaxed, mostly from a learned potential's proposal. Each element's binding energies are tied to one measured line, so the functionals' agreement on their size shows little, and it's their changes between members that test them. The runs have a frozen core, and on our test molecules r²SCAN's 2p shifts of Al, Si, P and S were on average 6 to 7% larger than all-electron PySCF's, by up to 0.6 eV, and some metals' were off by as large a share or more. A small shift whose initial- and final-state parts nearly cancel can be off by a larger one. A member with unlike atoms of an element gives the sort that its note names. Unless the quantity names an element, that atom can be of another element from one member to the next, as the one that binds comes first. Outside metals each face has its own zero, its vacuum level, so a change of binding energy between faces includes that of their potentials, and spectra wouldn't show it as it stands. Members can differ in their site and coverage, and their own records have the known errors."], "members": [{"member": "bare TiN(100)", "note": "1s of O in Hhfac, bonded to H and C, and to Ti of the surface; counted from free Hhfac's O bonded to H and C; its sort is unchecked against measurements", "r²SCAN": -4.24, "RPBE": -4.25, "PBEsol": -4.11}, {"member": "bare cubic TaN(100), distorted", "note": "1s of O in Hhfac, bonded to H and C, and to Ta of the surface; counted from free Hhfac's O bonded to H and C; its own record has a doubt; its sort is unchecked against measurements. Here the slab is probably too thin or too distorted, so Ta's lines may be off by 0.8 eV, which can be most of a shift, and others are less sure.", "r²SCAN": -3.35, "RPBE": -3.37, "PBEsol": -3.2}], "agreement": {"margin": 0.1, "all methods": {"on_each_member's_sign": {"agree": 2, "disagree": 0}, "on_each_pair's_order": {"agree": 1, "disagree": 0}}, "RPBE against r²SCAN": {"on_each_member's_sign": {"agree": 2, "disagree": 0}, "on_each_pair's_order": {"agree": 1, "disagree": 0}, "mean_difference": -0.015, "mean_absolute_difference_as_percent_of_the_mean_size": 0.4, "mean_absolute_difference_in_changes_between_members_as_percent_of_their_mean_size": 1.1}, "PBEsol against r²SCAN": {"on_each_member's_sign": {"agree": 2, "disagree": 0}, "on_each_pair's_order": {"agree": 1, "disagree": 0}, "mean_difference": 0.14, "mean_absolute_difference_as_percent_of_the_mean_size": 3.7, "mean_absolute_difference_in_changes_between_members_as_percent_of_their_mean_size": 2.2}}}, {"quantity": "shift from free Hhfac's C bonded to 3 F and C, in eV", "methods_and_checks": ["Plane-wave PAW DFT in VASP 6.6.1, as the difference of total energies with and without a core hole, corrected on a surface for the hole's periodic images. Each functional takes the same structure, which r²SCAN+rVV10 in our DFT code relaxed, mostly from a learned potential's proposal. Each element's binding energies are tied to one measured line, so the functionals' agreement on their size shows little, and it's their changes between members that test them. The runs have a frozen core, and on our test molecules r²SCAN's 2p shifts of Al, Si, P and S were on average 6 to 7% larger than all-electron PySCF's, by up to 0.6 eV, and some metals' were off by as large a share or more. A small shift whose initial- and final-state parts nearly cancel can be off by a larger one. A member with unlike atoms of an element gives the sort that its note names. Unless the quantity names an element, that atom can be of another element from one member to the next, as the one that binds comes first. Outside metals each face has its own zero, its vacuum level, so a change of binding energy between faces includes that of their potentials, and spectra wouldn't show it as it stands. Members can differ in their site and coverage, and their own records have the known errors."], "members": [{"member": "bare TiN(100)", "note": "1s of C in Hhfac, bonded to 3 F and C; counted from free Hhfac's C bonded to 3 F and C (the one at 299.11 eV in r²SCAN, 1.34, 1.34, 1.34 and 1.52 Å from its heavy neighbours); its sort is unchecked against measurements. Of its like atoms that share a line, only the one with the hole gives the shift. They differ in the gas, so a step to another member can include a change of atom.", "r²SCAN": -4.19, "RPBE": -4.22, "PBEsol": -4.14}, {"member": "bare cubic TaN(100), distorted", "note": "1s of C in Hhfac, bonded to 3 F and C; counted from free Hhfac's C bonded to 3 F and C (the one at 299.11 eV in r²SCAN, 1.34, 1.34, 1.34 and 1.52 Å from its heavy neighbours); its own record has a doubt; its sort is unchecked against measurements. Here the slab is probably too thin or too distorted, so Ta's lines may be off by 0.8 eV, which can be most of a shift, and others are less sure. Of its like atoms that share a line, only the one with the hole gives the shift. They differ in the gas, so a step to another member can include a change of atom.", "r²SCAN": -3.48, "RPBE": -3.51, "PBEsol": -3.41}], "agreement": {"margin": 0.1, "all methods": {"on_each_member's_sign": {"agree": 2, "disagree": 0}, "on_each_pair's_order": {"agree": 1, "disagree": 0}}, "RPBE against r²SCAN": {"on_each_member's_sign": {"agree": 2, "disagree": 0}, "on_each_pair's_order": {"agree": 1, "disagree": 0}, "mean_difference": -0.03, "mean_absolute_difference_as_percent_of_the_mean_size": 0.8, "mean_absolute_difference_in_changes_between_members_as_percent_of_their_mean_size": 0.0}, "PBEsol against r²SCAN": {"on_each_member's_sign": {"agree": 2, "disagree": 0}, "on_each_pair's_order": {"agree": 1, "disagree": 0}, "mean_difference": 0.06, "mean_absolute_difference_as_percent_of_the_mean_size": 1.6, "mean_absolute_difference_in_changes_between_members_as_percent_of_their_mean_size": 2.8}}}, {"quantity": "shift from free Hhfac's C bonded to H and 2 C, in eV", "methods_and_checks": ["Plane-wave PAW DFT in VASP 6.6.1, as the difference of total energies with and without a core hole, corrected on a surface for the hole's periodic images. Each functional takes the same structure, which r²SCAN+rVV10 in our DFT code relaxed, mostly from a learned potential's proposal. Each element's binding energies are tied to one measured line, so the functionals' agreement on their size shows little, and it's their changes between members that test them. The runs have a frozen core, and on our test molecules r²SCAN's 2p shifts of Al, Si, P and S were on average 6 to 7% larger than all-electron PySCF's, by up to 0.6 eV, and some metals' were off by as large a share or more. A small shift whose initial- and final-state parts nearly cancel can be off by a larger one. A member with unlike atoms of an element gives the sort that its note names. Unless the quantity names an element, that atom can be of another element from one member to the next, as the one that binds comes first. Outside metals each face has its own zero, its vacuum level, so a change of binding energy between faces includes that of their potentials, and spectra wouldn't show it as it stands. Members can differ in their site and coverage, and their own records have the known errors."], "members": [{"member": "bare TiN(100)", "note": "1s of C in Hhfac, bonded to H and 2 C; counted from free Hhfac's C bonded to H and 2 C; its sort is unchecked against measurements", "r²SCAN": -4.21, "RPBE": -4.2, "PBEsol": -4.06}, {"member": "bare cubic TaN(100), distorted", "note": "1s of C in Hhfac, bonded to H and 2 C, and to Ta of the surface; counted from free Hhfac's C bonded to H and 2 C; its own record has a doubt; its sort is unchecked against measurements. Here the slab is probably too thin or too distorted, so Ta's lines may be off by 0.8 eV, which can be most of a shift, and others are less sure.", "r²SCAN": -3.56, "RPBE": -3.53, "PBEsol": -3.35}], "agreement": {"margin": 0.1, "all methods": {"on_each_member's_sign": {"agree": 2, "disagree": 0}, "on_each_pair's_order": {"agree": 1, "disagree": 0}}, "RPBE against r²SCAN": {"on_each_member's_sign": {"agree": 2, "disagree": 0}, "on_each_pair's_order": {"agree": 1, "disagree": 0}, "mean_difference": 0.02, "mean_absolute_difference_as_percent_of_the_mean_size": 0.5, "mean_absolute_difference_in_changes_between_members_as_percent_of_their_mean_size": 3.1}, "PBEsol against r²SCAN": {"on_each_member's_sign": {"agree": 2, "disagree": 0}, "on_each_pair's_order": {"agree": 1, "disagree": 0}, "mean_difference": 0.18, "mean_absolute_difference_as_percent_of_the_mean_size": 4.6, "mean_absolute_difference_in_changes_between_members_as_percent_of_their_mean_size": 9.2}}}, {"quantity": "shift from the substrate's own line, of a surface atom that the species has changed, in eV", "methods_and_checks": ["Plane-wave PAW DFT in VASP 6.6.1, as the difference of total energies with and without a core hole, corrected on a surface for the hole's periodic images. Each functional takes the same structure, which r²SCAN+rVV10 in our DFT code relaxed, mostly from a learned potential's proposal. Each element's binding energies are tied to one measured line, so the functionals' agreement on their size shows little, and it's their changes between members that test them. The runs have a frozen core, and on our test molecules r²SCAN's 2p shifts of Al, Si, P and S were on average 6 to 7% larger than all-electron PySCF's, by up to 0.6 eV, and some metals' were off by as large a share or more. A small shift whose initial- and final-state parts nearly cancel can be off by a larger one. A member with unlike atoms of an element gives the sort that its note names. Unless the quantity names an element, that atom can be of another element from one member to the next, as the one that binds comes first. Outside metals each face has its own zero, its vacuum level, so a change of binding energy between faces includes that of their potentials, and spectra wouldn't show it as it stands. Members can differ in their site and coverage, and their own records have the known errors."], "members": [{"member": "bare TiN(100)", "note": "2p3/2 of surface Ti bonded to 5 N, and to O of the species; its sort is unchecked against measurements", "r²SCAN": 0.27, "RPBE": 0.22, "PBEsol": 0.22}, {"member": "bare cubic TaN(100), distorted", "note": "4f7/2 of surface Ta bonded to 5 N, and to O of the species; its own record has a doubt; its sort is unchecked against measurements. Here the slab is probably too thin or too distorted, so Ta's lines may be off by 0.8 eV, which can be most of a shift, and others are less sure.", "r²SCAN": 0.06, "RPBE": 0.01, "PBEsol": 0.0}], "agreement": {"margin": 0.1, "all methods": {"on_each_member's_sign": {"agree": 1, "disagree": 0, "too_close_to_tell": 1}, "on_each_pair's_order": {"agree": 1, "disagree": 0}}, "RPBE against r²SCAN": {"on_each_member's_sign": {"agree": 1, "disagree": 0, "too_close_to_tell": 1}, "on_each_pair's_order": {"agree": 1, "disagree": 0}, "mean_difference": -0.05, "mean_absolute_difference_as_percent_of_the_mean_size": 30.3, "mean_absolute_difference_in_changes_between_members_as_percent_of_their_mean_size": 0.0}, "PBEsol against r²SCAN": {"on_each_member's_sign": {"agree": 1, "disagree": 0, "too_close_to_tell": 1}, "on_each_pair's_order": {"agree": 1, "disagree": 0}, "mean_difference": -0.055, "mean_absolute_difference_as_percent_of_the_mean_size": 33.3, "mean_absolute_difference_in_changes_between_members_as_percent_of_their_mean_size": 4.8}}}]}